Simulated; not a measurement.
{"material": "a (110) superlattice of rutile TiO₂ and GeO₂, with 2 and 2 planes of cations in turn, stress-free", "wanted": "its energy against competing phases", "series": ["a (110) superlattice of rutile TiO₂ and another oxide, with 2 and 2 planes of cations in turn, stress-free: that oxide changes", "a (110) superlattice of rutile TiO₂ and GeO₂, stress-free: the number of planes of each changes", "a (hkl) superlattice of rutile TiO₂ and GeO₂, with 2 and 2 planes of cations in turn, stress-free: the layers' plane changes"], "method": "Plane-wave PAW DFT in VASP 6.6.1 (a patched build, r10), at 0 K and without spin, in a neutral periodic cell, Ti₈Ge₈O₃₂. It has a cutoff of 600 eV, mostly the GW potentials, a correction for Pulay stress, and 6 k-points, moved a quarter of a step off Γ. The learned potential PET-MAD searched for distortions from 34 shaken starts, and PBEsol relaxed its lowest minimum. Each functional relaxed the atoms and the lattice itself, and went on downhill wherever a vibration at Γ was unstable, alone or with a strain, whose stiffness was taken from the learned potential. So only distortions with this cell's period were tried. Each other phase has its own search and relaxations, in a cell and on a k-mesh of its own. HSE06's energies are for the r²SCAN+rVV10 structures, as PBEsol's on a fine k-mesh plus the hybrid's change from it on a coarse one.", "definitions": "A formula unit is that of the undoped host, TiO₂, with its share of any added or missing atoms. Energies have no zero-point or thermal part, and no surfaces. A cell's framework is the bonds of the cations on Ti's sites, up to 1.3 times each one's mean length. The cell counts as its phase while it keeps most of the ideal framework's bonds, gains few others, and keeps roughly its shape, so it may be tilted, distorted, or rebuilt around a dopant. Coordinations are Hoppe's effective ones. Other compounds of these elements, which weren't tried, may lie lower.", "known_errors": ["Against measurements, where the first method is judged by marks that were set beforehand.", "The enthalpy from undoped rutile to anatase, brookite and α-PbO₂-type TiO₂, in r²SCAN+rVV10, PBEsol, the LDA and HSE06: 3 changes are off by 169%, 287%, 240% and 305% of their mean size (mark 50%); the sign is right in 0, 0, 0 and 0 of 3 (mark 100%). That misses.", "No superlattice has a check against measurements.", "No energy of splitting has a check against measurements.", "In four cases, finer k-meshes moved these energies by up to 1.5 meV per formula unit (6% of that difference), and HSE06's by up to 4 meV (1% of that one).", "The learned potential slightly favours polar forms. Of the first 135 cells that were searched again from another seed, two ended lower, by 1 and 4 meV per formula unit. "], "a_formula_unit_could_split_into": {"rutile TiO₂": 0.5, "rutile GeO₂": 0.5}, "its energy over the compounds into which it could split, in meV per formula unit": {"r²SCAN+rVV10": 35.3, "PBEsol": 21.9, "LDA": 24.4, "HSE06": 35.9, "methods_agree_on_the_sign": "yes"}, "each_phase_in_r²SCAN+rVV10": {"rutile": {"space_group": "Pmma", "a_b_c_A": [4.503, 4.503, 2.91], "volume_per_formula_unit_A3": 29.5, "mean_bond_A_and_coordination": {"Ti": [1.936, 6.0], "Ge": [1.907, 6.0]}, "framework's_bonds": {"ideal": 96, "lost": 0, "new": 0}, "largest_shift_from_an_ideal_site_A": 0.08, "HSE06_gap_eV": 3.35}, "rutile TiO₂": {"space_group": "P4_2/mnm", "a_b_c_A": [4.584, 4.584, 2.951], "volume_per_formula_unit_A3": 31.0, "mean_bond_A_and_coordination": {"Ti": [1.954, 6.0]}, "framework's_bonds": {"ideal": 48, "lost": 0, "new": 0}, "largest_shift_from_an_ideal_site_A": 0.0, "HSE06_gap_eV": 3.4}, "rutile GeO₂": {"space_group": "P4_2/mnm", "a_b_c_A": [4.404, 4.404, 2.875], "volume_per_formula_unit_A3": 27.87, "mean_bond_A_and_coordination": {"Ge": [1.887, 6.0]}, "framework's_bonds": {"ideal": 48, "lost": 0, "new": 0}, "largest_shift_from_an_ideal_site_A": 0.0, "HSE06_gap_eV": 3.77}}, "run_times": ["a search with the learned potential PET-MAD, 3 runs (24 to 48 atoms): 45 to 135 s each on 16 vCPUs (AMD EPYC, Intel Xeon).", "PBEsol permittivity and Born charges by perturbation theory in Quantum ESPRESSO (48 atoms): 2,898 s on 32 vCPUs (AMD EPYC).", "PBEsol forces on displaced atoms in Quantum ESPRESSO, 3 runs (48 atoms): 609 to 1,233 s each on 32 vCPUs (AMD EPYC)."]}